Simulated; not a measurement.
{"series": "Rh through openings in monolayer h-BN", "what_changes": "the opening", "about": "These values are gathered from the members' own records, and the series may have further members that aren't given here. A pair of members is compared in the methods that have both. The methods disagree on it if two put it in opposite orders, each by more than any stated margin, and it's otherwise too close to tell if one is within that margin. Signs are counted likewise. A percentage is null where the mean size is within the margin. Agreement between methods doesn't show that they're right.", "quantities": [{"quantity": "the barrier for one neutral atom to pass through, from where it lands on the upper face (0 where it falls into the opening; a low one can hide a deep trap, as it leaves out the energy to get away), in eV", "methods_and_checks": ["Plane-wave PAW DFT in our DFT code, on a neutral, free-standing sheet. r²SCAN+rVV10 (in TaS₂ and NbS₂, rev-vdW-DF2) relaxed the minima and paths, which the learned potential PET-MAD-S 1.6 proposed, and the other functionals are single points at its structures. The barriers are unchecked, as we found no measured one for a metal's passage through a known opening. Against related measurements, mostly on supported sheets or bulk crystals, r²SCAN+rVV10 missed two of our marks. Taking a top under the free atom's energy plus 0.3 eV as passable, it gave 4 of 5 reported outcomes (3 of them inferred with DFT's help), but not the only one that was blocked, Au at bilayer silica. For K on graphene it gave a binding 46% (0.46 eV) stronger, and a height just over 7% lower, than those on graphite, against marks of 25% and 7%. It met our marks on 6 bond lengths in graphene's holes (1.2% off on average; 4 are EXAFS fits of N-doped carbon powders) and on adatoms' sites and magnetism (5 of 6 right, but not Co's site). The search can miss a lower path or minimum. A second one, with other random starts and twice the effort, moved 5 of 58 random cases' barriers by over 0.1 eV: one down by 0.4 eV (53%), and four up by 8 to 14%. Another learned potential led DFT to a barrier over 0.1 eV lower in 2 of 27 (by 4 to 5%), and to such a deeper minimum in 1 of 28 (by 7% of its binding). Cells about twice as large moved 10 barriers by 0.05 eV on average (1.5% of their mean, but 45% of the smallest), and their binding energies by up to 7%, though the cases that depend most on the k-mesh weren't among them. In 4 cases VASP, on the same structures, differed by up to 0.02 eV in the barrier (at most 8%) and up to 0.13 eV in the binding energy (29% of that one)."], "members": [{"member": "a 21.8° tilt boundary of pentagons and heptagons, with B–B bonds", "r²SCAN+rVV10": 3.21, "HSE06+rVV10": 3.45, "rev-vdW-DF2": 3.06, "RPBE": 3.15}, {"member": "a 21.8° tilt boundary of pentagons and heptagons, with N–N bonds", "note": "The highest hop stays outside the sheet, on one face, so the crossing itself is easier than the barrier.", "r²SCAN+rVV10": 1.31, "HSE06+rVV10": 1.68, "rev-vdW-DF2": 1.17, "RPBE": 1.26}, {"member": "no defect", "r²SCAN+rVV10": 5.73, "HSE06+rVV10": 6.37, "rev-vdW-DF2": 5.38, "RPBE": 5.19}, {"member": "a single B vacancy", "note": "In r²SCAN+rVV10 the opening holds the atom 7.5 eV more tightly than the perfect sheet does, so getting away costs more than passing.", "r²SCAN+rVV10": 2.57, "HSE06+rVV10": 2.69, "rev-vdW-DF2": 2.48, "RPBE": 2.64}, {"member": "a single B vacancy whose 3 rim atoms are replaced by O", "note": "A trap lies on the path, out of which the atom has to climb about 1.7 eV in r²SCAN+rVV10, more than the barrier from above.", "r²SCAN+rVV10": 1.52, "HSE06+rVV10": 1.65, "rev-vdW-DF2": 1.33, "RPBE": 1.04}, {"member": "a single N vacancy", "note": "In r²SCAN+rVV10 the opening holds the atom 6.4 eV more tightly than the perfect sheet does, so getting away costs more than passing.", "r²SCAN+rVV10": 4.13, "HSE06+rVV10": 4.31, "rev-vdW-DF2": 4.02, "RPBE": 4.24}, {"member": "a divacancy", "note": "In r²SCAN+rVV10 the opening holds the atom 6.8 eV more tightly than the perfect sheet does, so getting away costs more than passing.", "r²SCAN+rVV10": 0.71, "HSE06+rVV10": 0.66, "rev-vdW-DF2": 0.77, "RPBE": 0.8}, {"member": "a four-atom hole (one B and its three neighbours)", "note": "From above the atom relaxes as far as it does from below, so no barrier was found on the way in. What holds it back is the depth of its minimum. Another drop stopped further out, at a height of 1.9 Å and 3.0 eV higher in r²SCAN+rVV10, and the hop in from there wasn't climbed. In r²SCAN+rVV10 the opening holds the atom 3.6 eV more tightly than the perfect sheet does, so getting away costs more than passing.", "r²SCAN+rVV10": 0.0}, {"member": "a four-atom hole (one N and its three neighbours)", "note": "From above the atom relaxes as far as it does from below, so no barrier was found on the way in. What holds it back is the depth of its minimum. In r²SCAN+rVV10 the opening holds the atom 6.6 eV more tightly than the perfect sheet does, so getting away costs more than passing.", "r²SCAN+rVV10": 0.0}, {"member": "a four-atom hole (one N and its three neighbours) whose 6 rim atoms are replaced by O", "r²SCAN+rVV10": 0.29, "HSE06+rVV10": 0.38, "rev-vdW-DF2": 0.39, "RPBE": 0.64}, {"member": "a four-atom hole (one N and its three neighbours) whose 6 rim atoms each carry one H", "r²SCAN+rVV10": 0.47, "HSE06+rVV10": 0.59, "rev-vdW-DF2": 0.45, "RPBE": 0.52}, {"member": "a six-atom hole (one ring)", "note": "From above the atom relaxes as far as it does from below, so no barrier was found on the way in. What holds it back is the depth of its minimum. In r²SCAN+rVV10 the opening holds the atom 5.2 eV more tightly than the perfect sheet does, so getting away costs more than passing.", "r²SCAN+rVV10": 0.0}, {"member": "a six-atom hole (one ring) whose 6 rim atoms each carry one H", "note": "A trap lies on the path, out of which the atom has to climb about 0.9 eV in r²SCAN+rVV10, more than the barrier from above. In r²SCAN+rVV10 the opening holds the atom 1.0 eV more tightly than the perfect sheet does, so getting away costs more than passing.", "r²SCAN+rVV10": 0.31, "HSE06+rVV10": 0.28, "rev-vdW-DF2": 0.27, "RPBE": 0.26}], "agreement": {"margin": 0.1, "all methods": {"on_each_member's_sign": {"agree": 10, "disagree": 0}, "on_each_pair's_order": {"agree": 41, "disagree": 2, "too_close_to_tell": 2}}, "HSE06+rVV10 against r²SCAN+rVV10": {"on_each_member's_sign": {"agree": 10, "disagree": 0}, "on_each_pair's_order": {"agree": 42, "disagree": 0, "too_close_to_tell": 3}, "mean_difference": 0.181, "mean_absolute_difference_as_percent_of_the_mean_size": 9.7, "mean_absolute_difference_in_changes_between_members_as_percent_of_their_mean_size": 10.5}, "rev-vdW-DF2 against r²SCAN+rVV10": {"on_each_member's_sign": {"agree": 10, "disagree": 0}, "on_each_pair's_order": {"agree": 43, "disagree": 0, "too_close_to_tell": 2}, "mean_difference": -0.093, "mean_absolute_difference_as_percent_of_the_mean_size": 6.2, "mean_absolute_difference_in_changes_between_members_as_percent_of_their_mean_size": 7.1}, "RPBE against r²SCAN+rVV10": {"on_each_member's_sign": {"agree": 10, "disagree": 0}, "on_each_pair's_order": {"agree": 42, "disagree": 2, "too_close_to_tell": 1}, "mean_difference": -0.051, "mean_absolute_difference_as_percent_of_the_mean_size": 9.1, "mean_absolute_difference_in_changes_between_members_as_percent_of_their_mean_size": 14.0}}}, {"quantity": "the atom's binding energy in the deepest minimum that was found at the opening with the sheet's atoms in their places, from the free atom (positive where it binds), in eV", "methods_and_checks": ["Plane-wave PAW DFT in our DFT code, on a neutral, free-standing sheet. r²SCAN+rVV10 (in TaS₂ and NbS₂, rev-vdW-DF2) relaxed the minima and paths, which the learned potential PET-MAD-S 1.6 proposed, and the other functionals are single points at its structures. The barriers are unchecked, as we found no measured one for a metal's passage through a known opening. Against related measurements, mostly on supported sheets or bulk crystals, r²SCAN+rVV10 missed two of our marks. Taking a top under the free atom's energy plus 0.3 eV as passable, it gave 4 of 5 reported outcomes (3 of them inferred with DFT's help), but not the only one that was blocked, Au at bilayer silica. For K on graphene it gave a binding 46% (0.46 eV) stronger, and a height just over 7% lower, than those on graphite, against marks of 25% and 7%. It met our marks on 6 bond lengths in graphene's holes (1.2% off on average; 4 are EXAFS fits of N-doped carbon powders) and on adatoms' sites and magnetism (5 of 6 right, but not Co's site). The search can miss a lower path or minimum. A second one, with other random starts and twice the effort, moved 5 of 58 random cases' barriers by over 0.1 eV: one down by 0.4 eV (53%), and four up by 8 to 14%. Another learned potential led DFT to a barrier over 0.1 eV lower in 2 of 27 (by 4 to 5%), and to such a deeper minimum in 1 of 28 (by 7% of its binding). Cells about twice as large moved 10 barriers by 0.05 eV on average (1.5% of their mean, but 45% of the smallest), and their binding energies by up to 7%, though the cases that depend most on the k-mesh weren't among them. In 4 cases VASP, on the same structures, differed by up to 0.02 eV in the barrier (at most 8%) and up to 0.13 eV in the binding energy (29% of that one)."], "members": [{"member": "a 21.8° tilt boundary of pentagons and heptagons, with B–B bonds", "r²SCAN+rVV10": 2.35, "HSE06+rVV10": 2.0, "rev-vdW-DF2": 2.72, "RPBE": 2.13}, {"member": "a 21.8° tilt boundary of pentagons and heptagons, with N–N bonds", "r²SCAN+rVV10": 1.7, "HSE06+rVV10": 1.27, "rev-vdW-DF2": 2.07, "RPBE": 1.56}, {"member": "no defect", "r²SCAN+rVV10": 1.0, "HSE06+rVV10": 0.95, "rev-vdW-DF2": 1.33, "RPBE": 0.59}, {"member": "a single B vacancy", "r²SCAN+rVV10": 8.48, "HSE06+rVV10": 8.48, "rev-vdW-DF2": 8.99, "RPBE": 7.99}, {"member": "a single B vacancy whose 3 rim atoms are replaced by O", "r²SCAN+rVV10": 1.05, "HSE06+rVV10": 0.98, "rev-vdW-DF2": 1.36, "RPBE": 0.65}, {"member": "a single N vacancy", "r²SCAN+rVV10": 7.37, "HSE06+rVV10": 7.1, "rev-vdW-DF2": 7.59, "RPBE": 6.64}, {"member": "a divacancy", "r²SCAN+rVV10": 7.76, "HSE06+rVV10": 7.51, "rev-vdW-DF2": 7.98, "RPBE": 6.88}, {"member": "a four-atom hole (one B and its three neighbours)", "r²SCAN+rVV10": 4.65, "HSE06+rVV10": 4.39, "rev-vdW-DF2": 4.74, "RPBE": 3.71}, {"member": "a four-atom hole (one N and its three neighbours)", "r²SCAN+rVV10": 7.63, "HSE06+rVV10": 7.1, "rev-vdW-DF2": 6.72, "RPBE": 5.48}, {"member": "a four-atom hole (one N and its three neighbours) whose 6 rim atoms are replaced by O", "r²SCAN+rVV10": 0.84, "HSE06+rVV10": 0.68, "rev-vdW-DF2": 1.11, "RPBE": 0.43}, {"member": "a four-atom hole (one N and its three neighbours) whose 6 rim atoms each carry one H", "r²SCAN+rVV10": 1.27, "HSE06+rVV10": 1.14, "rev-vdW-DF2": 1.55, "RPBE": 0.68}, {"member": "a six-atom hole (one ring)", "r²SCAN+rVV10": 6.23, "HSE06+rVV10": 5.99, "rev-vdW-DF2": 6.42, "RPBE": 5.73}, {"member": "a six-atom hole (one ring) whose 6 rim atoms each carry one H", "r²SCAN+rVV10": 2.04, "HSE06+rVV10": 1.7, "rev-vdW-DF2": 2.29, "RPBE": 1.51}], "agreement": {"margin": 0.1, "all methods": {"on_each_member's_sign": {"agree": 13, "disagree": 0}, "on_each_pair's_order": {"agree": 72, "disagree": 2, "too_close_to_tell": 4}}, "HSE06+rVV10 against r²SCAN+rVV10": {"on_each_member's_sign": {"agree": 13, "disagree": 0}, "on_each_pair's_order": {"agree": 76, "disagree": 0, "too_close_to_tell": 2}, "mean_difference": -0.237, "mean_absolute_difference_as_percent_of_the_mean_size": 5.9, "mean_absolute_difference_in_changes_between_members_as_percent_of_their_mean_size": 5.2}, "rev-vdW-DF2 against r²SCAN+rVV10": {"on_each_member's_sign": {"agree": 13, "disagree": 0}, "on_each_pair's_order": {"agree": 76, "disagree": 1, "too_close_to_tell": 1}, "mean_difference": 0.192, "mean_absolute_difference_as_percent_of_the_mean_size": 8.2, "mean_absolute_difference_in_changes_between_members_as_percent_of_their_mean_size": 8.2}, "RPBE against r²SCAN+rVV10": {"on_each_member's_sign": {"agree": 13, "disagree": 0}, "on_each_pair's_order": {"agree": 72, "disagree": 2, "too_close_to_tell": 4}, "mean_difference": -0.645, "mean_absolute_difference_as_percent_of_the_mean_size": 16.0, "mean_absolute_difference_in_changes_between_members_as_percent_of_their_mean_size": 13.9}}}]}